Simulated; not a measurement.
{"material": "amorphous B₅₂Si₄₈ oxynitride with 41% N", "family": "silicate glasses and oxynitrides", "design": {"base": "Si", "second": "B", "second_percent": 52, "third": null, "third_percent": 0, "fourth": null, "fourth_percent": 0, "nitrogen": 41}, "nominal_atomic_percent": {"B": 21.28, "N": 24.22, "O": 34.86, "Si": 19.64}, "method": "The learned potential PET-MAD-S 1.6 cooled 6 melts of about 99 atoms (starting temperature 3600 to 4300 K) at 99 to 120 K/ps, with its pressure corrected to DFT's, to 45% of their starting temperature, and then to 300 K in a few ps. r²SCAN+rVV10 then relaxed each glass's atoms and volume at 0 K. Springs kept the hot anions from pairing. So fast a quench leaves more disorder than a real glass has, and the composition may really crystallise or unmix. VASP then calculated the cells in r²SCAN+rVV10 at one k-point, without spin. A cell counts as relaxed if no force is over 0.15 eV/Å. A learned potential proposes how the ions follow a strain or a field, and directions in which it slides are pinned. That can leave one cell's modulus a fifth too high. The moduli are Voigt's averages, an upper bound. Neighbours are counted within 1.32 times the cation's usual distance to its three nearest anions, and their means are over the cations. The mean bond length averages each kind of bond's median. The formation energy is from the elements' crystals and molecules, whose runs had their own cutoff and k-meshes, with no correction. The electrons' responses are plain r²SCAN's. The spectrum is of independent electrons on a finer mesh, with the empty bands raised by HSE06's shift. Tauc's line is fitted where α is 30,000 to 200,000 per cm, and no gap is given where it ends well below the cells' lowest transitions. The index is at 633 nm, from ε∞ in a finite field, with that spectrum's dispersion.", "check_against_measurements": {"summary": "Against measurements on dense films and bulk glasses of oxides and oxynitrides, this method's mean error, and its root-mean-square error in a change, were: density 1% low and 5% (45 cases); Young's modulus 18% low and 21% (29 cases); index 1% high and 3% (34 cases); dielectric constant κ 3% low and 37% (76 cases); Tauc gap 13% low and 23% (31 cases, and 1 with no value). Over amorphous materials of all sorts, they were 1% high and 2% for 50 bond lengths, and 1% high and 13% for 53 coordination numbers. No formation energy or thermal conductivity was compared.", "properties": {"density": {"bar": "met", "least_change_taken_as_resolved": "12%"}, "Young's modulus": {"bar": "missed, with an error in a change of 21% (23% among films), against a bar of 11% and 64% for predicting no change", "least_change_taken_as_resolved": "26%"}, "refractive index": {"bar": "missed, with an error in a change of 4.1% among films, against a bar of 3.5% and 19% for predicting no change", "least_change_taken_as_resolved": "7%"}, "dielectric constant κ": {"bar": "missed, with an error in a change of 37% (45% among films), against a bar of 15% and 90% for predicting no change", "least_change_taken_as_resolved": "57%"}, "Tauc gap": {"bar": "missed, with an error in a change of 23%, against a bar of 9% and 39% for predicting no change", "least_change_taken_as_resolved": "26%"}, "mean bond length": {"bar": "missed, with an error in a change of 2.7% among films, against a bar of 2% and 22% for predicting no change", "least_change_taken_as_resolved": "4%"}, "mean coordination number": {"bar": "missed, with an error in a change of 13% (15% among films), against a bar of 10% and 69% for predicting no change", "least_change_taken_as_resolved": "17%"}}}, "caution": "Some of these results are doubtful; see the notes after them.", "density_g_per_cm3": {"mean": 2.301, "standard_error": 0.042, "cells": 6}, "youngs_modulus_gpa": {"mean": 97.566, "standard_error": 7.713, "cells": 6}, "refractive_index": {"mean": 1.679, "standard_error": 0.013, "cells": 4}, "static_dielectric_constant": {"mean": 4.937, "standard_error": 0.168, "cells": 4}, "tauc_gap_ev": {"mean": 5.142, "standard_error": 0.105, "cells": 4}, "mean_coordination": {"mean": 3.416, "standard_error": 0.029, "cells": 6}, "mean_bond_length_angstrom": {"mean": 1.56, "standard_error": 0.003, "cells": 6}, "formation_energy_ev_per_atom": {"mean": -1.933, "standard_error": 0.008, "cells": 6}, "reuss_lower_bound_on_youngs_modulus_gpa": 83.568, "neighbours": {"B": {"N": {"number": 1.643, "median_distance_angstrom": 1.452}, "O": {"number": 1.246, "median_distance_angstrom": 1.373}}, "N": {"B": {"number": 1.438, "median_distance_angstrom": 1.452}, "Si": {"number": 1.438, "median_distance_angstrom": 1.728}}, "O": {"B": {"number": 0.758, "median_distance_angstrom": 1.373}, "Si": {"number": 1.251, "median_distance_angstrom": 1.626}}, "Si": {"N": {"number": 1.769, "median_distance_angstrom": 1.728}, "O": {"number": 2.214, "median_distance_angstrom": 1.626}}}, "spectrum": {"note": "Near and below the gap it includes the defect states that so fast a quench leaves.", "photon_energy_ev": [4.1, 4.6, 5.1, 5.6, 6.1, 6.6, 7.1, 7.6, 8.1], "epsilon_2": [0.0, 0.01, 0.012, 0.103, 0.283, 0.67, 0.945, 1.312, 1.629]}, "notes_on_the_results": {"known_limit": "Over the 6 cells of amorphous B₅₂Si₄₈ oxynitride with 41% N, 17 of the 126 B atoms have only two neighbours. The learned potential's fast quench often leaves such atoms, so boron's coordination here, and the properties that depend on it, needn't be a real glass's.", "remarks": ["HSE06's highest filled and lowest empty levels at Γ, which may be a defect's, lie 5.23, 5.12, 4.68, 5.26 eV apart in the cells. It puts the six levels on each side of the gap 0.96 eV further apart, on average, than r²SCAN does.", "Tauc's line is fitted to the cells' mean r²SCAN spectrum of independent electrons, raised by that much, where α is 30,000 to 200,000 cm⁻¹. α first reaches 10,000 cm⁻¹ at 5.20 eV and 100,000 cm⁻¹ at 6.55 eV.", "The cells' own indices are 1.680, 1.715, 1.658, 1.664, and those cells' mean density is 2.331 g/cm³."]}, "run_times": ["melt and quench on the learned potential PET-MAD-S 1.6 (with VASP's single points, to correct its pressure), 6 runs (98 to 100 atoms): 7,030 to 7,674 s each on 4 vCPUs (AMD EPYC).", "r²SCAN+rVV10 relaxation in VASP, 6 runs (98 to 100 atoms): 192 to 455 s each on 16 vCPUs (AMD EPYC, Intel Xeon).", "r²SCAN response to a field in VASP, 4 runs (98 to 100 atoms): 442 to 980 s each on 16 vCPUs (AMD EPYC, Intel Xeon).", "r²SCAN+rVV10 force constants in VASP, 4 runs (98 to 100 atoms): 464 to 616 s each on 16 vCPUs (AMD EPYC).", "r²SCAN+rVV10 elastic constants in VASP, 6 runs (98 to 100 atoms): 476 to 1,216 s each on 16 vCPUs (AMD EPYC, Intel Xeon).", "HSE06 levels in VASP, 4 runs (98 to 100 atoms): 79 to 143 s each on 16 vCPUs (AMD EPYC, Intel Xeon).", "r²SCAN optical spectrum in VASP, 4 runs (98 to 100 atoms): 254 to 568 s each on 16 vCPUs (AMD EPYC, Intel Xeon)."]}